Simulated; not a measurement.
{"formula": "HgCd2O3", "space_group": "R-3m", "property": "point defect", "of": {"defect": "Mn on Cd's site"}, "method": {"name": "r²SCAN supercell at one k-point, searched from several starting structures in PBEsol, relaxed in VASP, given its energies by single points in our DFT code, corrected for its size, and set against HSE06's band edges", "program": "VASP 6.6.1 for the supercells' structures, with our DFT code for their energies, our DFT code for the band edges and the permittivity, and pydefect 0.10.1 for the correction", "known_error": "Twenty-nine levels of Ti to Cu, nearly all in tetrahedral semiconductors, were 0.2 eV from measured ones on average, but both in gaps of over 3.5 eV were 0.8 too high; formation energies were 0.5 eV off for Schottky and Frenkel pairs, nearly all in halides, and a like calculation of neutral oxygen vacancies was 0.8 eV off. All those tests but the oxygen vacancies' had VASP's energies for the supercells, and not our DFT code's. The cells weren't relaxed again in our DFT code, which would usually change the energies only slightly."}, "notes": ["Charges from +3 to +1 were calculated, in a supercell of 54 atoms whose images lie 10.3 Å apart. There, at one mean-value k-point, away from Γ, VASP relaxed 16 defect structures with PBEsol, and then, with r²SCAN, the best at each charge that the defect held. A relaxation stops, often at its first step in the second functional, once it is predicted to gain under 4 meV more in the first or 8 meV in the second, and that gain is counted. One that runs out of steps may have up to 50 meV left. The size correction (after Kumagai and Oba) uses a static permittivity of 11.8 to 12.6 by axis.", "Where Mn has a partly filled d or f shell, its levels are less sure, since r²SCAN misplaces such a shell.", "The remaining notes are on the crystal's structure and ground state.", "The gap of an oxide of Zn, Cd, In or tetravalent Sn in r²SCAN is often half the real one."], "caution": "Some of these results are doubtful; see the notes after them.", "structure": {"cell": {"a": 3.42, "c": 26.827}, "sites": [["Hg", "3a", 0, 0, 0], ["Cd", "6c", 0, 0, 0.2161], ["O", "3b", 0, 0, 0.5], ["O", "6c", 0, 0, 0.0736]], "relaxed_in": "r²SCAN", "starting_structure": "a calculated one from the Alexandria database"}, "values": {"host_band_gap_eV": 1.31, "stable_charges": [2, 1], "further_charges_may_be_stable": true, "transition_levels": [{"charges": "+2/+1", "above_valence_band_eV": null, "below_conduction_band_eV": null}], "formation_energy_with_fermi_level_at_valence_band_top_eV": {"+3": -0.97, "+2": -1.69, "+1": null}, "formation_energy_with_fermi_level_in_mid_gap_eV": -0.38, "growth_for_these_energies": {"chemical_potentials_from_elements_at_0_K_eV": {"Mn": -4.54, "Cd": -1.61}, "in_equilibrium_with": ["the phases into which the crystal would decompose, in its place", "elemental Hg", "solid CdO from the Materials Project", "solid HgCdO₂ from the Materials Project", "solid Cd₂Mn₃O₈ from the Materials Project"]}, "unpaired_electrons": {"+2": 3}}, "ground_state": {"method": "r²SCAN", "program": "our DFT code", "energy_above_hull_meV_per_atom": 7, "magnetic_order": "none"}, "notes_on_the_results": {"notes": ["Aligned by the mean electrostatic potential, HSE06's valence-band top lies 0.66 eV below r²SCAN's, and its conduction-band bottom 0.26 eV above r²SCAN's, whose gap is 0.39 eV with the supercell's settings. These values leave out spin–orbit coupling, which widens the ground state's gap by 0.03 eV. Unless it is said below, a deep level stays put while those edges move, so its depth changes by that edge's shift.", "The formation energies and levels are from single points in our DFT code with r²SCAN, at the same k-point, on the structures that VASP relaxed: the perfect cell's and the defect's at charges of +3, +2 and +1. The elements' energies are our DFT code's too, as the chemical potentials are. The structures, the spins, the orbitals that decide which states count and the band masses are VASP's. So are r²SCAN's own gap and band edges above.", "The level (+2/+1) isn't given: a further electron may well be held like the one before it, but this method can't show how deeply. It isn't known whether the defect can turn negative.", "At a charge of +2, with three unpaired electrons and 93% of the atoms' spin on one Mn, it has 6 O at 1.91 to 2.00 Å, where Cd had 6 O at 2.30 to 2.38 Å.", "By these energies the crystal can't form from O₂ at 1000 K and 1 bar (−1.10 eV for O), so, of the growths that its competing phases allow, the one that needs the least of that gas is taken, whether or not it is the best. These energies put the crystal 7 meV per atom above its competing phases of other formulas, which is within the functional's error, so it is taken as level with them, which narrows the chemical potentials' range or fixes them.", "These further numbers aren't settled. By r²SCAN's own states, at +3, +2 and +1, (+2/+1) lies 2.73 eV inside the conduction band. A level so far inside a band says little of the defect, since one of its two states is then far from the lowest at its charge.", "Whether a charge more negative than +1 is stable isn't known, since that turns on an energy that this method can't give.", "These numbers aren't settled, and are only for information. With the Fermi level at the valence-band top, the formation energy came out at −0.45 eV or less at a charge of +1 and 0.85 eV or less at 0. A bound isn't a run's energy, but that of the next charge with a weakly bound carrier added.", "With the Fermi level less than 0.84 eV above the valence-band top its energy is below zero, so it would form until it had pushed the Fermi level back.", "At a charge of +3, where it isn't stable, the last carriers may be the band's own, which only so small a cell holds near the defect. Only the nearest neighbours are listed, so longer bonds may be left out."]}, "run_times": {"this_property": ["Our DFT code, r²SCAN single point, 5 runs: from 15 s (6 atoms, 98 k-points) to 54 s (54 atoms, 1 k-point, spin-polarised, charged cell) on 4 vCPUs (Intel Xeon), summing to 3.0 min.", "Our DFT code, HSE06 single point with band energies, 2 runs (6 atoms, 169 k-points): 24 s (bands at 1 k-point) and 40 s (bands at 3 k-points) on 16 vCPUs (AMD EPYC).", "Our DFT code, r²SCAN single point with band energies (6 atoms, 432 k-points, bands at 4 k-points): 6 s on 4 vCPUs (AMD EPYC).", "Our DFT code, r²SCAN DFPT Γ-point phonons, permittivity and Born charges with their ground state (6 atoms, 512 k-points, 1,352-point k-mesh for the density and further k-points of its own for the field's response): 15 min on 4 vCPUs (Intel Xeon Platinum 8488C).", "pydefect, finite-size charge corrections, 20 runs: 2 to 3 s each on 4 vCPUs, summing to 44 s.", "Its runs, timed or not, include those on the perfect crystal, and any on an element, but not those behind its hull of competing phases."]}}